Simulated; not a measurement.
{"subject": "MgZnO₂ with Ga on 3.12% of the Mg sites (6.6×10²⁰ cm⁻³)", "series": ["Dopants on 3.12% of the Mg sites of MgZnO₂ (6.6×10²⁰ cm⁻³)", "Ga on Mg in MgZnO₂"], "host": {"name": "MgZnO₂", "space_group": "Pmc2_1", "conventional_vectors_ang": {"a": [-3.265, 0.0, 0.0], "b": [0.0, 5.614, 0.0], "c": [0.0, 0.0, -5.153]}, "about": "Its lattice was relaxed beforehand in our DFT code, with r²SCAN. It's an ordered model of an alloy whose real crystals are usually disordered.", "conduction_edge_at": "Γ", "valence_edge_at": "Γ"}, "cell": {"about": "One neutral dopant in a periodic cell with the undoped lattice, so the dopants form an ordered array, all of them substitutional, with no pairs, clusters or compensating defects. It doesn't show whether so much can be dissolved, or how much of it would be active in a real sample. In particular, one neutral dopant can't form a negative DX centre by taking another's electron.", "formula": "Mg31Zn32O64Ga", "nearest_dopants_apart_ang": 12.2, "vectors_ang": [[6.529, 0.0, 10.305], [6.529, 0.0, -10.305], [6.529, 11.228, 0.0]]}, "structure": {"method": "r²SCAN in VASP 6.6.1 (our patched build), on a k-mesh of 3×3×3, through Γ, with our own optimiser. PBEsol first relaxed 6 starts with no symmetry in a cell of 64 atoms: the dopant on its site, with its neighbours moved out or in, with a bond broken in either of two ways, and shaken. r²SCAN then relaxed the lowest few there, each with the symmetry that it nearly had, and the best once more with no symmetry and a bond stretched. The lowest, and up to three others that might be lower at this concentration, were then relaxed in this cell. A form with less symmetry is taken only if it's lower by about 0.03 eV. In r²SCAN, a dopant whose valence differs from the replaced atom's began with a moment, and unless one is given lost it, or was lower without it. A hybrid's own relaxation, which wasn't run, might trap a carrier that this leaves free.", "site": "Mg site, beside 4 O", "point_group": "m", "keeps_the_site's_symmetry": true, "dopant's_move_ang": 0.01, "bonds_ang": ["O 1.874", "O 1.874", "O 1.881", "O 1.884"], "the_replaced_atom's_bonds_ang": ["O 1.957", "O 1.957", "O 1.967", "O 1.973"], "atoms_near_the_dopant_ang": ["Ga 0.000 0.000 0.000", "O 1.558 0.873 0.570", "O -1.558 0.873 0.570", "O 0.000 -1.783 0.598", "O 0.000 -0.032 -1.883", "O 0.000 -0.030 3.195", "Mg 0.000 -1.920 -2.572", "Zn -1.663 0.936 -2.587", "Zn 1.663 0.936 -2.587", "Mg 0.000 -1.899 2.608", "Zn 1.630 0.922 2.630", "Zn -1.630 0.922 2.630", "Zn 1.626 2.831 -0.001", "Zn -1.626 2.831 -0.001", "Mg 3.266 -0.004 0.000", "Mg -3.266 -0.004 0.000", "Zn -1.667 -2.829 0.000", "Zn 1.667 -2.829 0.000", "O 1.631 -2.801 -1.976", "O -1.628 2.800 -1.980", "O 1.628 2.800 -1.980", "O -1.631 -2.801 -1.976", "O 0.000 3.750 0.618", "O 3.257 -0.035 -1.964", "O -3.257 -0.035 -1.964", "O -3.262 -1.860 0.617", "O 3.262 -1.860 0.617"]}, "lattice_strain": {"method": "r²SCAN in VASP 6.6.1 (our patched build): the doped cell's stress, less the undoped cell's and corrected for the plane waves' cutoff and the forces left on its atoms, over the host's stiffness. This is the strain that would free the cell, to first order, averaged over the dopant's orientations. It includes the free carriers' own effect. The bands below are at the undoped lattice, and the gap's further change is the undoped host's under this strain, in r²SCAN.", "known_error": "Against measured lattices, for 17 dopants in Si, Ge, diamond, GaAs, GaSb and two oxides, the median error in the strain over the dopants' density was 0.25 Å³, or 9%, with every sign right, which passed our check. In those oxides, Nb's in SrTiO₃ was 1% too large, and Sn's in In₂O₃ 37% too small. It has no layered host.", "mean_linear_strain_percent": 0.086, "by_axis_percent": {"along a": 0.036, "along b": 0.046, "along c": 0.177}, "linear_strain_over_the_dopants'_density_ang3": 1.3, "gap's_further_change_eV": -0.01}, "bands": {"method": "Each method is a self-consistent run in VASP 6.6.1 (our patched build) on the structure above, with a Gaussian smearing of 0.08 eV and no spin–orbit coupling. Our own script unfolds its orbitals by projecting them on the host's Bloch states. A doped cell's band edge is where most of the weight of the host's edge state has gone, so the dopant's own states may lie in the gap beyond it. Where the dopant splits degenerate states, an edge or valley is the mean of those that fold onto one k-point of the cell. Changes are from the same cell with no dopant, and an edge's own shift is against the mean potential at the cores of the host's atoms beyond the dopant's neighbours. A share on an atom is that of the weight within all the atoms' spheres. Carriers count as free where over half of their orbital (or 35%, if that gives a whole number of them) lies on the host's few states nearest the edge, or nearly all on its nearest dozen, and the edge itself holds some. Two filled orbitals that share one such state evenly count as one. The plane waves reach 430 eV, with the PAW files Ga_d_GW, Mg_GW, O_GW and Zn_GW. The undoped host's Fermi surface for that many carriers comes from fine k-meshes of its primitive cell, in the same method, at 0 K, and gives the rigid bands' values. The unfolded band's shift and slope at one pair of k-points then give the values with the dopant, and those with the same carriers in a uniform background in its place. Those points lie away from the array's Bragg planes, on HSE06's surface for the nearest of 0.5, 1, 2 or 3 carriers in the cell. An ordered array also slows an orbital just by mixing in the host's states that it folds nearby, as a random alloy wouldn't. So the slope is divided by that which the same mixture of up to 14 of the nearest would have in the rigid bands. The Fermi level and the edges keep the array's repulsion between those states, except among nearly level ones, whose mean is taken. The optical mass is ne²/ε₀ωp², with ωp unscreened, so a measured plasma edge lies lower by about √ε∞. It has no enhancement by phonons. None of these functionals has the carriers' dynamical screening, which narrows a real doped crystal's gap, and only the hybrid has part of their exchange. The absorption edge is the lowest vertical transition that the carriers don't block, whether or not it's allowed, with no excitons or band tails. The band that holds no carriers is taken to shift as its edge does. The array folds host states near the conduction edge onto each other, and the dopant's self-consistent potential mixes them. The scattering potential is the root-mean-square matrix element between those that first become nearly level, about 0.78 eV from the edge and 0.56 Å⁻¹ apart, times the cell's volume. Where a second band is nearly level at the same wavevector, the mean includes the element with it too, which may be zero by symmetry. In the Born approximation the rate of scattering between them goes as its square. It isn't a mobility, and says nothing of scattering between other states. It's left out where the dopant mixes them strongly with further levels.", "known_error": "The masses missed our check against measured plasma energies: for 10 pairs of host and dopant, HSE06's median error was 32%, and the meta-GGAs' 19 to 34%. In HSE06, Mo in In₂O₃ got no mass, and counts as a miss. P in Ge was within 1%, Sn in In₂O₃ about 10% too light, C in GaAs 45% too heavy, and Nb in SrTiO₃ 65% too light. Two labs' masses for Al in ZnO themselves differ by a factor of 1.8. The rise of the absorption edge, or of the Fermi level over the valence edge, missed our check: for 10 donors in oxides and GaN, HSE06's was always above the measured one, by a median of 0.24 eV, or 82%, and the meta-GGAs' by 0.23 to 0.29 eV. It had the right order in 39 of the 41 pairs of one lab's samples that differ by over 0.05 eV. The gap's narrowing by carriers missed our check: for Si in β-Ga₂O₃ and Zn in GaAs, HSE06 gave only about 12% of that inferred from measurements, and the meta-GGAs about 5%. In our tests on F in ZnO and Al in Si, a cutoff of 620 eV with finer grids moved the meta-GGAs' change of gap, Fermi level and mass by at most 1%. For Al in 54 atoms of Si, a finer k-mesh moved HSE06's by 3%, 1% and under 1%. The array's shape matters. For 147 dopants in two shapes of cell, scaled to one concentration, r²SCAN's change of gap differed by a median of 0.012 eV (28% of it), and for one in ten by over 0.04 eV, or more than its own size. Between two shapes of cell, for 120 donors and acceptors in r²SCAN, the dopant's effect on the Fermi level differed by a median of 0.006 eV (2% of its depth), and for one in ten by over 0.04 eV (9%). Its effect on the mass differed by under 4% of the mass for nine in ten.", "r²SCAN, a meta-GGA": {"k_mesh": "3×3×3, through Γ", "spin": "It was run without spin.", "outcome": "Each dopant gives 1 free electron to the host's conduction band, or 6.6×10²⁰ cm⁻³.", "undoped_gap_eV": 2.659, "gap_change_eV": -0.083, "conduction_edge": {"shift_eV": -0.098, "weight_kept_percent": 98, "on_the_dopant_percent": 2.3}, "valence_edge": {"shift_eV": -0.016, "weight_kept_percent": 97, "on_the_dopant_percent": 0.0, "split_between": [{"shift_eV": -0.051, "weight_percent": 25}, {"shift_eV": 0.007, "weight_percent": 68}]}, "free_electrons": {"with_the_dopant": {"fermi_level_above_the_conduction_edge_eV": 0.741, "fermi_level_above_the_valence_edge_eV": 3.317, "absorption_edge's_rise_eV": 0.664, "optical_mass_in_electron_masses": 0.441, "unscreened_plasma_energy_eV": 1.44}, "undoped_in_a_uniform_background": {"gap_change_eV": -0.014, "fermi_level_above_the_conduction_edge_eV": 0.754, "absorption_edge's_rise_eV": 0.745, "optical_mass_in_electron_masses": 0.438, "unscreened_plasma_energy_eV": 1.44}, "undoped_with_rigid_bands": {"fermi_level_above_the_conduction_edge_eV": 0.752, "absorption_edge's_rise_eV": 0.757, "optical_mass_in_electron_masses": 0.438, "optical_mass_by_axis": {"along a": 0.429, "along b": 0.448, "along c": 0.439}, "unscreened_plasma_energy_eV": 1.44, "states_at_the_fermi_level_per_eV_cm3": 1.6e+21}, "rigid_bands'_change_with_spin_orbit_coupling": {"fermi_level's_depth_eV": 0.0, "optical_mass_percent": 0}}, "band_at_the_fermi_surface": {"slope_over_the_undoped_band's": 0.99, "with_only_the_seven_nearest_put_down_to_the_array": 0.99, "with_the_array's_own_slowing": 0.96, "weight_kept_percent": 95, "on_the_dopant_percent": 2.8, "mostly_in_its_shell": "s", "on_the_replaced_atom_when_undoped_percent": 0.3}, "scattering_potential_for_electrons_eV_ang3": 110.0}, "TASK, a meta-GGA made for band gaps": {"k_mesh": "3×3×3, through Γ", "spin": "It was run without spin.", "outcome": "Each dopant gives 1 free electron to the host's conduction band, or 6.6×10²⁰ cm⁻³.", "undoped_gap_eV": 3.782, "gap_change_eV": -0.136, "conduction_edge": {"shift_eV": -0.15, "weight_kept_percent": 97, "on_the_dopant_percent": 3.0}, "valence_edge": {"shift_eV": -0.014, "weight_kept_percent": 97, "on_the_dopant_percent": 0.0, "split_between": [{"shift_eV": -0.046, "weight_percent": 26}, {"shift_eV": 0.008, "weight_percent": 67}]}, "free_electrons": {"with_the_dopant": {"fermi_level_above_the_conduction_edge_eV": 0.668, "fermi_level_above_the_valence_edge_eV": 4.314, "absorption_edge's_rise_eV": 0.536, "optical_mass_in_electron_masses": 0.462, "unscreened_plasma_energy_eV": 1.41}, "undoped_in_a_uniform_background": {"gap_change_eV": -0.048, "fermi_level_above_the_conduction_edge_eV": 0.691, "absorption_edge's_rise_eV": 0.648, "optical_mass_in_electron_masses": 0.456, "unscreened_plasma_energy_eV": 1.41}, "undoped_with_rigid_bands": {"fermi_level_above_the_conduction_edge_eV": 0.687, "absorption_edge's_rise_eV": 0.691, "optical_mass_in_electron_masses": 0.458, "optical_mass_by_axis": {"along a": 0.446, "along b": 0.473, "along c": 0.458}, "unscreened_plasma_energy_eV": 1.41, "states_at_the_fermi_level_per_eV_cm3": 1.6e+21}}, "band_at_the_fermi_surface": {"slope_over_the_undoped_band's": 0.99, "with_only_the_seven_nearest_put_down_to_the_array": 0.99, "with_the_array's_own_slowing": 0.94, "weight_kept_percent": 92, "on_the_dopant_percent": 4.2, "mostly_in_its_shell": "s", "on_the_replaced_atom_when_undoped_percent": 0.3}, "scattering_potential_for_electrons_eV_ang3": 150.0}, "LAK, a meta-GGA made for gaps and bonding": {"k_mesh": "3×3×3, through Γ", "spin": "It was run without spin.", "outcome": "Each dopant gives 1 free electron to the host's conduction band, or 6.6×10²⁰ cm⁻³.", "undoped_gap_eV": 2.854, "gap_change_eV": -0.076, "conduction_edge": {"shift_eV": -0.091, "weight_kept_percent": 98, "on_the_dopant_percent": 2.4}, "valence_edge": {"shift_eV": -0.015, "weight_kept_percent": 96, "on_the_dopant_percent": 0.0, "split_between": [{"shift_eV": -0.048, "weight_percent": 27}, {"shift_eV": 0.009, "weight_percent": 66}]}, "free_electrons": {"with_the_dopant": {"fermi_level_above_the_conduction_edge_eV": 0.729, "fermi_level_above_the_valence_edge_eV": 3.506, "absorption_edge's_rise_eV": 0.656, "optical_mass_in_electron_masses": 0.443, "unscreened_plasma_energy_eV": 1.44}, "undoped_in_a_uniform_background": {"gap_change_eV": -0.004, "fermi_level_above_the_conduction_edge_eV": 0.741, "absorption_edge's_rise_eV": 0.74, "optical_mass_in_electron_masses": 0.44, "unscreened_plasma_energy_eV": 1.44}, "undoped_with_rigid_bands": {"fermi_level_above_the_conduction_edge_eV": 0.74, "absorption_edge's_rise_eV": 0.744, "optical_mass_in_electron_masses": 0.44, "optical_mass_by_axis": {"along a": 0.431, "along b": 0.449, "along c": 0.441}, "unscreened_plasma_energy_eV": 1.44, "states_at_the_fermi_level_per_eV_cm3": 1.6e+21}}, "band_at_the_fermi_surface": {"slope_over_the_undoped_band's": 0.99, "with_only_the_seven_nearest_put_down_to_the_array": 0.99, "with_the_array's_own_slowing": 0.96, "weight_kept_percent": 95, "on_the_dopant_percent": 3.0, "mostly_in_its_shell": "s", "on_the_replaced_atom_when_undoped_percent": 0.3}, "scattering_potential_for_electrons_eV_ang3": 110.0}, "no_result": {"HSE06": "It wasn't run in this cell."}, "agreement": "The methods agree on the number of free carriers. At the undoped lattice the gap narrows in r²SCAN, TASK and LAK. Against the rigid bands', the optical mass changes by no more than 8% in r²SCAN, TASK and LAK."}, "run_times": ["PBEsol relaxation of a doped cell in VASP, 6 runs (64 atoms): 203 to 706 s each on 8 vCPUs (AMD EPYC, Intel Xeon).", "r²SCAN relaxation of a doped cell in VASP, 3 runs (64 to 128 atoms): 1,967 to 3,713 s each on 32 vCPUs (AMD EPYC, Intel Xeon).", "r²SCAN bands of the doped cell in VASP (128 atoms): 1,780 s on 32 vCPUs (Intel Xeon).", "r²SCAN bands of the undoped cell in VASP (128 atoms): 1,549 s on 32 vCPUs (Intel Xeon).", "r²SCAN bands of the undoped cell with carriers in a uniform background in VASP (128 atoms): 1,183 s on 32 vCPUs (AMD EPYC).", "TASK bands of the doped cell in VASP (128 atoms): 1,835 s on 32 vCPUs (AMD EPYC).", "TASK bands of the undoped cell in VASP (128 atoms): 2,037 s on 32 vCPUs (AMD EPYC).", "TASK bands of the undoped cell with carriers in a uniform background in VASP (128 atoms): 1,619 s on 32 vCPUs (AMD EPYC).", "LAK bands of the doped cell in VASP (128 atoms): 1,670 s on 32 vCPUs (Intel Xeon).", "LAK bands of the undoped cell in VASP (128 atoms): 1,264 s on 32 vCPUs (AMD EPYC).", "LAK bands of the undoped cell with carriers in a uniform background in VASP (128 atoms): 1,695 s on 32 vCPUs (Intel Xeon).", "r²SCAN stress of the doped cell in VASP (128 atoms): 2,303 s on 32 vCPUs (AMD EPYC).", "r²SCAN stress of the undoped cell in VASP (128 atoms): 3,729 s on 32 vCPUs (AMD EPYC)."]}